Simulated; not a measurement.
{"formula": "Y8Ru3Pt2", "space_group": "Cmmm", "property": "electric field gradients and quadrupole couplings", "method": {"name": "r²SCAN", "program": "dft", "known_error": "These runs use's own PAW data, which differ from the ground state's."}, "notes": ["The gradients are for atoms at rest. Vzz is the tensor's principal value of largest size. A coupling is the size of eQVzz/h, for the isotope's tabulated quadrupole moment Q (Stone, IAEA, INDC(NDS)-0833, 2021). A site's number counts its element's sites in the structure's order.", "Spin–orbit coupling is left out, which can move the gradients at and beside Pt. In our tests it moved some heavy elements' by next to nothing, and Bi's in Bi₂Se₃ by over half.", "We haven't compared a gradient at Pt with measurement, so the known error doesn't cover it."], "values": {"sites": {"Y1": {"Vzz_1e21_V_per_m2": -0.42, "asymmetry": 0.65}, "Y2": {"Vzz_1e21_V_per_m2": -5.16, "asymmetry": 0.76}, "Y3": {"Vzz_1e21_V_per_m2": -4.13, "asymmetry": 0.05}, "Ru1": {"Vzz_1e21_V_per_m2": 2.96, "asymmetry": 0.28, "isotope": "101Ru", "quadrupole_coupling_size_MHz": 32.9, "highest_NQR_line_MHz": 9.72}, "Ru2": {"Vzz_1e21_V_per_m2": 6.44, "asymmetry": 0.03, "isotope": "101Ru", "quadrupole_coupling_size_MHz": 71.6, "highest_NQR_line_MHz": 21.5}, "Pt": {"Vzz_1e21_V_per_m2": -13.5, "asymmetry": 0.05, "Vzz_axis": "along b"}}}, "structure": {"cell": {"a": 9.641, "b": 13.674, "c": 4.823}, "sites": [["Y", "4i", 0, 0.1193, 0], ["Y", "4i", 0, 0.3785, 0], ["Y", "8q", 0.2499, 0.1197, 0.5], ["Ru", "2c", 0.5, 0, 0.5], ["Ru", "4g", 0.2512, 0, 0], ["Pt", "4j", 0, 0.2504, 0.5]], "relaxed_in": "r²SCAN", "starting_structure": "a calculated one from the Alexandria database"}, "ground_state": {"method": "r²SCAN", "program": "dft", "energy_above_hull_meV_per_atom": 23, "magnetic_order": "none"}, "notes_on_the_results": {"notes": ["By Löwdin's projections in the DFT code, Pt's d orbitals hold 9.06 electrons, and dxy + dx²−y² − (dxz + dyz)/2 − dz² is +0.04, with z along the axis of Vzz. These counts move charge from anions to cations, so they compare only between sites with like neighbours, and to about 0.03 electron. A positive imbalance makes Vzz more positive, but uneven p orbitals, which aren't counted, often outweigh it.", "The gradient at Pt is what is left of large parts that cancel.", "At Y1, Y2, Y3, Ru1 and Ru2, a coarser mesh of k-points may change the gradient by up to a quarter, or by 0.04 × 10²¹ V/m² where it is small."]}, "run_times": {"this_property": ["r²SCAN single point with electric field gradients (13 atoms, 600 k-points): 4.9 min on 4 vCPUs (Intel Xeon).", "r²SCAN single point with electric field gradients on a coarser k-mesh as a check (13 atoms, 250 k-points): 89 s on 4 vCPUs (Intel Xeon).", "r²SCAN single point (13 atoms, 250 k-points): 17 s on 16 vCPUs (AMD EPYC).", "Together these used 30 vCPU-minutes."]}}